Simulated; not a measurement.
{"material": "amorphous SiO₂/largely crystalline HfO₂ with an oxide layer of 75% Ti and 25% Bi", "family": "dipole layers between amorphous silica and largely crystalline hafnia", "design": {"dopant": "Ti", "codopant": "Bi", "share": 25}, "added_cations_1e14_per_cm2": {"Bi": 1.81, "Ti": 5.44}, "method": "Learned potentials made this structure. NEP89 quenched the two films, and PET-MAD relaxed them, and then, with every mass set to 25 u, melted the middle of the stack at 5000 K, held it at 3200 K for 4.5 ps, cooled it to 1400 K in 9 ps and then to 100 K, and relaxed it. r²SCAN at 500 eV (PAW, Γ point, dipole correction) then relaxed it for up to 12 steps, towards 0.12 eV/Å. Atoms tagged 0 stayed where the potentials put them, and those tagged 2 moved as one body. The undoped stacks' and crystalline oxides' values were calculated beforehand in the DFT code, with the same PAW files. A threshold shift is the vacuum step of a blank, which is the same stack with a layer of HfO₂, less this stack's.", "check_against_measurements": "This method missed its check: for six elements, differences between mean shifts were 0.32 V off, where 0.25 was allowed and predicting no change gives 0.44. That supports a large change's direction, and not its size. The other quantities are unchecked. No measured shift was compared for Bi. Measured with Ti alone, in other stacks: about +0.25 V for 1 nm of its oxide (Maeng et al., Applied Physics Letters 96, 082905, 2010).", "limits": "There is no silicon channel, gate metal or fixed charge, and the layer was put at the interface by hand. The potentials have no explicit long-range electrostatics. PET-MAD's energies favour large dipoles more than r²SCAN's do, so it probably exaggerates differences between layers. The slab's free faces can set its gap. The melt's height is fixed by an assumed volume for each oxide, which the added thickness mostly repeats.", "note": "This is one small glass. Its step scatters from glass to glass by 0.6 to 1.2 V, depending on the layer, so only the mean of many is a prediction. A state's shares are as the DFT code divides it among the atoms, and another division would give other shares.", "zero_of_the_shifts": "The blank only adds HfO₂ to HfO₂, which should shift nothing, yet its vacuum step lies 0.26 ± 0.05 V from that of the stack with no layer, for an unknown cause. So the zero of these shifts is unsure by about that much, and those from the blank were mostly more negative than the measured ones.", "threshold_shift_of_all_cells_V": {"mean": -0.28, "standard_error": 0.057, "cells": 126, "mean_from_the_stack_with_no_layer": -0.018}, "r2SCAN": {"vacuum_step_hafnia_less_silica_eV": -0.934, "slab_gap_eV": 3.323, "highest_filled_state_shares": {"O": 0.95, "Si": 0.0, "Hf": 0.04, "Bi": 0.0, "Ti": 0.0}, "lowest_empty_state_shares": {"O": 0.19, "Si": 0.0, "Hf": 0.03, "Bi": 0.0, "Ti": 0.77}, "threshold_shift_V": -0.888, "largest_force_left_eV_per_angstrom": 0.104, "dopants": {"Bi": {"effective_coordination_number": 3.25, "oxygen_bond_angstrom": 2.122, "share_of_its_oxygens_on_Si": 0.57, "share_of_its_oxygens_on_Hf": 0.29}, "Ti": {"effective_coordination_number": 4.31, "oxygen_bond_angstrom": 1.857, "share_of_its_oxygens_on_Si": 0.52, "share_of_its_oxygens_on_Hf": 0.48}}, "Si_O_Si_bridges": 38, "oxygens_on_one_Si": 20, "O_O_bonds": 0}, "structure_from_the_learned_potentials": {"cell_angstrom": [10.5, 10.5, 29.0], "elements": "O O Si O O O O O O Si Si Si Si O O Si O Si O O O Si Si O O Si O O Si O O O O Si O Si Si O O Si O O O O O O O O Si O O O Si O O O O Si Si Si Si O Si Si O O O O O Si O O Hf O O Hf O Hf Hf O O O Hf Hf O O Hf O Hf O Hf O O O Hf O Hf O O O O O Hf O O O O O O O O O O O O O O O O Hf O O Hf Hf O O O Hf O O Hf Hf O O O Hf O O Hf Hf O Hf Hf Hf Bi Ti Ti O O O O Ti Ti O O O O O O O Bi O O Ti Ti O O", "tags": "11001001010010001110111011101010100111100110100101100101011000010011101021212121212121112222221211111221222211121111211111121122221122221221212211111111111111111111111", "positions_angstrom": [[9.453, 3.412, 15.593], [4.332, 8.526, 9.896], [0.344, 5.976, 6.209], [9.718, 9.804, 5.398], [3.412, 4.515, 15.49], [4.152, 6.838, 7.896], [7.251, 0.693, 5.282], [10.152, 5.967, 11.166], [0.529, 8.757, 7.516], [7.175, 0.013, 11.376], [0.458, 9.596, 8.889], [3.5, 6.407, 6.469], [2.381, 5.864, 15.199], [6.832, 5.11, 6.759], [0.654, 3.058, 7.941], [5.507, 4.121, 6.628], [6.958, 10.369, 9.771], [9.888, 9.202, 11.748], [8.168, 5.526, 9.224], [6.113, 8.684, 7.902], [1.433, 2.34, 10.315], [5.297, 3.752, 9.733], [8.635, 5.508, 10.809], [4.323, 5.068, 6.012], [2.239, 7.172, 10.984], [2.906, 8.619, 10.658], [0.844, 5.359, 15.463], [5.189, 3.599, 8.136], [0.337, 2.08, 9.193], [5.562, 2.706, 5.756], [8.604, 3.986, 11.4], [8.28, 10.356, 7.485], [7.689, 1.51, 11.765], [6.818, 10.139, 8.169], [4.544, 0.043, 5.366], [2.599, 2.954, 11.234], [0.163, 4.222, 16.37], [5.865, 10.142, 12.23], [9.96, 9.069, 10.083], [5.759, 1.071, 5.919], [3.595, 9.379, 7.516], [5.015, 7.252, 12.206], [6.688, 2.961, 9.969], [9.48, 6.137, 7.139], [4.033, 3.024, 10.472], [8.721, 3.647, 7.49], [3.735, 7.748, 5.507], [10.092, 8.03, 12.89], [0.486, 8.895, 5.882], [9.316, 2.116, 9.759], [8.365, 5.922, 14.916], [1.92, 6.02, 6.687], [4.563, 8.34, 8.32], [2.722, 1.913, 12.495], [1.916, 9.595, 5.438], [5.366, 5.279, 10.299], [0.292, 7.362, 5.313], [5.836, 5.935, 11.737], [8.089, 2.65, 10.692], [8.717, 0.44, 6.014], [3.476, 9.358, 5.888], [0.119, 4.393, 5.73], [10.071, 3.192, 6.725], [10.045, 1.793, 18.949], [9.642, 1.796, 6.012], [0.574, 0.648, 8.512], [1.895, 9.389, 9.685], [3.144, 9.417, 12.072], [5.022, 9.531, 15.086], [8.234, 5.179, 7.626], [8.343, 9.57, 11.937], [5.866, 0.78, 7.515], [6.572, 5.942, 22.191], [2.843, 7.003, 16.23], [4.824, 7.055, 21.9], [8.864, 7.84, 14.575], [6.571, 4.569, 23.663], [4.807, 9.675, 19.548], [1.325, 3.278, 23.291], [2.899, 3.573, 18.939], [3.074, 4.569, 23.662], [6.346, 0.554, 20.045], [8.324, 8.528, 23.287], [6.75, 9.719, 16.379], [1.326, 9.783, 21.704], [1.342, 3.298, 16.89], [8.205, 4.554, 19.482], [10.078, 5.467, 20.063], [3.072, 5.942, 22.189], [3.073, 9.819, 23.663], [10.074, 0.695, 22.187], [10.073, 4.571, 23.664], [3.074, 2.128, 23.718], [6.574, 7.378, 23.716], [1.561, 9.789, 19.513], [1.325, 4.533, 21.707], [10.167, 6.981, 17.928], [3.001, 8.394, 19.844], [4.777, 8.289, 17.935], [7.215, 5.04, 17.686], [0.43, 10.391, 12.205], [8.322, 4.533, 21.708], [8.324, 3.278, 23.291], [10.426, 8.524, 19.277], [10.074, 2.13, 23.715], [3.073, 7.378, 23.714], [4.824, 1.806, 21.901], [10.074, 7.381, 23.715], [10.475, 1.003, 17.607], [5.22, 0.209, 17.654], [8.596, 2.533, 18.748], [8.322, 9.783, 21.703], [0.449, 3.008, 19.508], [10.029, 7.836, 16.206], [9.655, 4.972, 17.443], [3.077, 5.676, 20.124], [8.323, 7.057, 21.9], [2.25, 10.319, 14.604], [6.56, 3.243, 19.809], [6.383, 6.958, 18.267], [8.347, 9.76, 15.135], [5.009, 2.968, 17.868], [6.605, 1.718, 18.389], [6.573, 0.692, 22.191], [3.389, 1.668, 16.236], [3.14, 0.48, 20.029], [10.073, 9.821, 23.657], [1.325, 8.528, 23.287], [4.823, 9.78, 21.706], [1.325, 1.81, 21.9], [8.394, 9.078, 19.688], [3.451, 10.204, 16.242], [4.824, 4.531, 21.705], [6.574, 2.128, 23.717], [6.574, 9.819, 23.662], [4.824, 8.526, 23.29], [7.89, 10.073, 18.12], [8.323, 1.809, 21.9], [3.073, 0.692, 22.191], [3.165, 7.045, 18.296], [1.323, 7.058, 21.899], [4.816, 4.293, 19.552], [10.073, 5.943, 22.191], [4.824, 3.277, 23.289], [9.432, 1.103, 15.731], [5.451, 8.703, 13.291], [7.922, 4.614, 15.983], [7.087, 7.803, 16.591], [8.393, 7.139, 18.862], [6.935, 8.066, 13.826], [4.682, 5.73, 18.125], [3.23, 3.214, 17.086], [1.373, 4.607, 19.724], [2.097, 4.416, 11.717], [2.243, 6.309, 13.646], [6.455, 8.404, 19.818], [7.435, 6.302, 11.58], [1.401, 5.993, 18.316], [6.526, 5.7, 20.064], [10.101, 0.542, 20.039], [4.894, 3.376, 14.129], [7.436, 1.369, 16.444], [2.249, 9.48, 17.631], [1.348, 6.047, 12.019], [2.1, 0.191, 12.88], [5.558, 4.778, 12.83], [6.503, 3.806, 15.292]]}, "structure_after_r2SCAN": {"cell_angstrom": [10.5, 10.5, 29.0], "elements": "O O Si O O O O O O Si Si Si Si O O Si O Si O O O Si Si O O Si O O Si O O O O Si O Si Si O O Si O O O O O O O O Si O O O Si O O O O Si Si Si Si O Si Si O O O O O Si O O Hf O O Hf O Hf Hf O O O Hf Hf O O Hf O Hf O Hf O O O Hf O Hf O O O O O Hf O O O O O O O O O O O O O O O O Hf O O Hf Hf O O O Hf O O Hf Hf O O O Hf O O Hf Hf O Hf Hf Hf Bi Ti Ti O O O O Ti Ti O O O O O O O Bi O O Ti Ti O O", "tags": "11001001010010001110111011101010100111100110100101100101011000010011101021212121212121112222221211111221222211121111211111121122221122221221212211111111111111111111111", "positions_angstrom": [[9.186, 3.553, 15.198], [4.328, 8.581, 9.877], [0.344, 5.976, 6.209], [9.718, 9.804, 5.398], [3.164, 4.53, 15.232], [4.152, 6.838, 7.896], [7.251, 0.693, 5.282], [10.16, 5.912, 11.07], [0.529, 8.757, 7.516], [7.111, 0.051, 11.346], [0.458, 9.596, 8.889], [3.5, 6.407, 6.469], [2.199, 5.904, 14.914], [6.832, 5.11, 6.759], [0.654, 3.058, 7.941], [5.507, 4.121, 6.628], [6.964, 10.419, 9.744], [9.79, 9.214, 11.64], [8.152, 5.515, 9.214], [6.113, 8.684, 7.902], [1.537, 2.28, 10.239], [5.354, 3.708, 9.722], [8.614, 5.514, 10.792], [4.323, 5.068, 6.012], [2.278, 7.038, 10.702], [2.888, 8.539, 10.609], [0.634, 5.42, 15.006], [5.189, 3.599, 8.136], [0.368, 2.076, 9.19], [5.562, 2.706, 5.756], [8.525, 4.017, 11.437], [8.28, 10.356, 7.485], [7.7, 1.513, 11.78], [6.818, 10.139, 8.169], [4.544, 0.043, 5.366], [2.674, 2.851, 11.196], [-0.114, 4.365, 15.968], [5.722, 10.248, 12.084], [9.881, 9.058, 9.994], [5.759, 1.071, 5.919], [3.595, 9.379, 7.516], [4.949, 7.249, 12.037], [6.748, 2.916, 9.907], [9.48, 6.137, 7.139], [4.136, 2.943, 10.499], [8.721, 3.647, 7.49], [3.735, 7.748, 5.507], [10.017, 8.031, 12.735], [0.486, 8.895, 5.882], [9.384, 2.16, 9.827], [8.013, 6.006, 14.545], [1.92, 6.02, 6.687], [4.563, 8.34, 8.32], [2.739, 1.795, 12.441], [1.916, 9.595, 5.438], [5.417, 5.238, 10.255], [0.292, 7.362, 5.313], [5.84, 5.962, 11.671], [8.113, 2.654, 10.712], [8.717, 0.44, 6.014], [3.476, 9.358, 5.888], [0.119, 4.393, 5.73], [10.071, 3.192, 6.725], [9.735, 1.932, 18.557], [9.642, 1.796, 6.012], [0.574, 0.648, 8.512], [1.859, 9.391, 9.726], [3.066, 9.251, 12.076], [4.736, 9.629, 14.796], [8.234, 5.179, 7.626], [8.236, 9.544, 11.883], [5.866, 0.78, 7.515], [6.238, 6.104, 21.819], [2.615, 7.072, 15.913], [4.489, 7.218, 21.528], [8.676, 7.884, 14.311], [6.237, 4.731, 23.291], [4.498, 9.826, 19.204], [0.991, 3.441, 22.919], [2.585, 3.68, 18.633], [2.74, 4.732, 23.29], [6.039, 0.701, 19.676], [7.99, 8.691, 22.915], [6.545, 9.824, 15.954], [0.992, 9.946, 21.332], [1.018, 3.43, 16.561], [7.864, 4.656, 19.143], [9.756, 5.64, 19.664], [2.738, 6.104, 21.817], [2.739, 9.981, 23.291], [9.739, 0.858, 21.815], [9.739, 4.734, 23.292], [2.74, 2.291, 23.346], [6.24, 7.54, 23.344], [1.232, 9.905, 19.176], [0.991, 4.695, 21.335], [9.842, 7.086, 17.716], [2.709, 8.541, 19.554], [4.402, 8.473, 17.532], [6.935, 5.211, 17.378], [0.31, 10.435, 12.055], [7.988, 4.696, 21.336], [7.99, 3.44, 22.919], [10.08, 8.666, 19.016], [9.739, 2.292, 23.343], [2.738, 7.54, 23.342], [4.489, 1.969, 21.529], [9.739, 7.543, 23.343], [10.207, 1.111, 17.248], [4.955, 0.325, 17.294], [8.286, 2.664, 18.308], [7.988, 9.945, 21.331], [0.098, 3.161, 19.136], [9.784, 7.817, 15.938], [9.367, 5.121, 17.017], [2.738, 5.821, 19.76], [7.989, 7.22, 21.528], [1.96, 10.247, 14.457], [6.258, 3.356, 19.433], [6.054, 7.108, 17.915], [8.27, 9.819, 14.887], [4.688, 3.074, 17.527], [6.312, 1.824, 17.982], [6.239, 0.855, 21.818], [2.956, 1.594, 16.093], [2.799, 0.632, 19.627], [9.738, 9.984, 23.285], [0.99, 8.691, 22.915], [4.489, 9.942, 21.334], [0.991, 1.972, 21.528], [8.04, 9.22, 19.347], [3.219, 10.118, 16.071], [4.49, 4.693, 21.333], [6.24, 2.29, 23.345], [6.24, 9.982, 23.29], [4.49, 8.688, 22.917], [7.562, 10.202, 17.773], [7.989, 1.971, 21.527], [2.739, 0.855, 21.819], [2.826, 7.194, 17.988], [0.989, 7.22, 21.526], [4.515, 4.422, 19.186], [9.738, 6.106, 21.819], [4.49, 3.44, 22.917], [9.219, 1.228, 15.34], [5.202, 8.782, 13.074], [7.679, 4.744, 15.696], [6.824, 7.914, 16.284], [8.041, 7.299, 18.56], [6.697, 8.268, 13.708], [4.368, 5.892, 17.805], [2.878, 3.205, 16.803], [1.072, 4.737, 19.36], [2.181, 4.313, 11.678], [2.232, 6.385, 13.367], [6.088, 8.538, 19.466], [7.438, 6.37, 11.534], [1.097, 6.081, 17.945], [6.195, 5.821, 19.708], [9.764, 0.712, 19.672], [4.73, 3.434, 13.953], [7.186, 1.413, 16.021], [1.869, 9.369, 17.335], [1.396, 5.953, 11.8], [1.983, 0.113, 12.76], [5.602, 4.844, 12.802], [6.254, 3.787, 15.215]]}, "run_times": ["melt and quench of 2 cells with the learned potential PET-MAD, 64 runs (167 atoms): 2,158 to 6,281 s each on 4 vCPUs (AMD EPYC, Intel Xeon).", "r²SCAN relaxation, 128 runs (167 atoms): 103 to 1,185 s each on 16 vCPUs (AMD EPYC, Intel Xeon).", "HSE06 single point, 4 runs (167 atoms): 488 to 725 s each on 16 vCPUs (AMD EPYC, Intel Xeon)."]}